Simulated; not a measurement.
{"formula": "Cu2Au2Sb", "space_group": "P4/mbm", "property": "Mössbauer parameters", "of": {"nucleus": "197Au"}, "method": {"name": "r²SCAN", "program": "dft", "known_error": "Those of linear gold(I) were 11 to 38% too small, and those of square-planar gold(III) up to 1.9 mm/s off, most of all where the measured one is near zero."}, "notes": ["Spin–orbit coupling is left out, which can move the gradients at and beside Au and Sb. In our tests it moved some heavy elements' by next to nothing, and Bi's in Bi₂Se₃ by over half."], "structure": {"cell": {"a": 6.984, "c": 3.438}, "sites": [["Cu", "4g", 0.1358, 0.6358, 0], ["Au", "4h", 0.3454, 0.8454, 0.5], ["Sb", "2a", 0, 0, 0]], "relaxed_in": "r²SCAN", "starting_structure": "a calculated one from the Alexandria database"}, "values": {"sites": {"Au": {"isomer_shift_mm_per_s": null, "quadrupole_splitting_mm_per_s": 1.18, "Vzz_1e21_V_per_m2": 10.3, "asymmetry": 0.74, "Vzz_axis": "at right angles to c"}}}, "ground_state": {"method": "r²SCAN", "program": "dft", "energy_above_hull_meV_per_atom": 134, "magnetic_order": "none"}, "notes_on_the_results": {"notes": ["The parameters are for atoms at rest. Velocities are for the γ ray of 77.3 keV. The splitting has the sign of eQVzz, for the ground level's tabulated quadrupole moment Q of +547 mb (Stone, IAEA, INDC(NDS)-0833, 2021).", "At Au the isomer shift comes out as +1.58 mm/s.", "By Löwdin's projections in the DFT code, Au's d orbitals hold 9.75 electrons, and dxy + dx²−y² − (dxz + dyz)/2 − dz² is 0.00, with z along the axis of Vzz. These counts move charge from anions to cations, so they compare only between sites with like neighbours, and to about 0.03 electron. A positive imbalance makes Vzz more positive, but uneven p orbitals, which aren't counted, often outweigh it.", "The isomer shift is against a source in Pt, from the density at the nucleus by a straight line that is fitted to the measured shifts of 12 sites. It misses those by nearly a fifth of their range, so the shift isn't given as a value."]}, "run_times": {"this_property": ["r²SCAN single point with electric field gradients (10 atoms, 2,352 k-points): 2.5 min on 4 vCPUs (Intel Xeon).", "r²SCAN single point with electric field gradients on a coarser k-mesh as a check (10 atoms, 1,100 k-points): 33 s on 4 vCPUs (Intel Xeon).", "r²SCAN single point (10 atoms, 504 k-points): 56 s on 4 vCPUs (Intel Xeon).", "Together these used 16 vCPU-minutes."]}}